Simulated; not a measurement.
{"formula": "La2Sc2Ge2O", "space_group": "I4/mmm", "property": "Bader charges", "method": {"name": "r²SCAN, with Bader's analysis of the density", "program": "our DFT code", "known_error": "In our tests on over 100 crystals, our DFT code's and VASP's mean charges of an element differed by 0.01 e in the median, and by about 0.3 e at most, in perchlorates, where our DFT code's match a calculation with all the electrons."}, "notes": ["A Bader charge is not an oxidation state: in a salt it's usually smaller, and in an alloy it also counts how the atoms share the space.", "Our own script averages the atoms' charges, and gives any maximum of the density on a bond between two like atoms of a non-metal or metalloid to those atoms.", "Electrons between the atoms, as in an electride, count as an atom's unless the density has a maximum there.", "The remaining notes are on the crystal's structure and ground state.", "r²SCAN can give a metal moments that are too large, or that the real one lacks, and can choose the wrong order."], "values": {"mean_charges_e": {"La": 1.28, "Sc": 1.57, "Ge": -2.1, "O": -1.49}, "mean_basin_volumes_Å3": {"La": 25.9, "Sc": 11.2, "Ge": 33.3, "O": 12.7}}, "structure": {"cell": {"a": 4.327, "c": 16.38}, "sites": [["La", "4e", 0, 0, 0.174], ["Sc", "4c", 0, 0.5, 0], ["Ge", "4e", 0, 0, 0.3798], ["O", "2a", 0, 0, 0]], "relaxed_in": "r²SCAN", "starting_structure": "a calculated one from the Alexandria database"}, "ground_state": {"method": "r²SCAN", "program": "our DFT code", "energy_above_hull_meV_per_atom": 0, "magnetic_order": "ferromagnetic"}, "run_times": {"this_property": ["Our DFT code, r²SCAN single point with Bader charges (7 atoms, 576 k-points, spin-polarised): 57 s on 4 vCPUs (AMD EPYC)."]}}